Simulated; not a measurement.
{"formula": "ZnAl2O4", "space_group": "Fd-3m", "property": "the optical frequencies, with the atoms that move in each", "method": {"name": "lattice dynamics at Γ, starting from the crystal as relaxed in revTPSS", "program": "VASP 6.6.1", "run_in": "revTPSS", "as_run": ["VASP calculated the vibrations at Γ from displacements in revTPSS, for the relaxed crystal."], "in_general": "The harmonic frequencies at the zone centre of the primitive cell are calculated in the ground state's own method and magnetic order, for a metal or an insulator. They leave out the longitudinal shift, anharmonicity and the rest of the zone, so they can't show that a crystal is stable. Against 15 or more crystals' measurements, r²SCAN's and HSE06's highest frequency was typically 2 or 3% off, more if soft. Our DFT code gives the force constants, or VASP the forces on displaced atoms, from which our own scripts take them. The scripts impose the crystal's symmetry and the acoustic sum rule, and find the modes."}, "notes": ["VASP calculated the vibrations at Γ from displacements in revTPSS, for the relaxed crystal."], "values": {"lowest_optical_vibration_at_Γ_in_cm⁻¹": 185, "highest_vibration_at_Γ_without_the_longitudinal_shift_in_cm⁻¹": 755}, "structure": {"origin_choice": 2, "cell": {"a": 8.122}, "sites": [["Zn", "8a", 0.125, 0.125, 0.125], ["Al", "16d", 0.5, 0.5, 0.5], ["O", "32e", 0.2643, 0.2643, 0.2643]], "relaxed_in": "revTPSS", "starting_structure": "a measured one from the Crystallography Open Database"}, "notes_on_the_results": {"notes": ["Optical vibrations at Γ in cm⁻¹, each with the element that has the largest share of its kinetic energy: 185 (×3, 94% Zn), 211 (×3, 55% Zn), 244 (×3, 78% Al), 352 (×3, 100% O), 383 (×2, 99% Al), 408 (×2, 100% O), 461 (×3, 78% O), 472 (×3, 61% Al), 495 (×3, 95% O), 533 (×3, 50% O), 583 (×2, 99% O), 638 (×3, 99% O), 643 (×3, 57% O), 649 (99% Al), 746 (99% O), 755 (100% O). In a polar crystal these are the transverse frequencies.", "Each element's frequency in cm⁻¹, if one of its atoms moved in every primitive cell, all in step, with the other atoms held, as a root mean square over sites and directions: Zn 222, Al 442 and O 515. The root mean square of all the frequencies at Γ, with the three acoustic ones as zero, is 463 cm⁻¹."]}, "run_times": {"this_calculation": ["VASP, revTPSS forces in one displaced cell for Γ phonons, 4 runs (14 atoms, 4×4×4 k-mesh): 46 to 51 s each on 16 vCPUs, summing to 3.2 min."]}}